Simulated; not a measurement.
{"formula": "Zr3Al", "space_group": "Pm-3m", "property": "relaxed structure and ground state", "method": {"name": "r²SCAN0", "program": "dft", "in_general": "The crystal is relaxed with density functional theory in a plane-wave PAW code, using r²SCAN0, a hybrid of r²SCAN with a quarter of exact exchange, with spin. DFT starts from a learned potential's guess (PET-MAD or PET-OMat) where that lies near the starting structure, and from the starting structure too where the guess goes far. A few collinear magnetic orders are tried wherever a moment survives, and the relaxation keeps the starting symmetry unless such an order lowers it. All this is at 0 K, for perfectly ordered crystals, without zero-point energy, spin–orbit coupling, a Hubbard U or long-range dispersion forces. Here r²SCAN relaxes each crystal first and searches its magnetic orders. r²SCAN0 then relaxes it again on a coarser k-mesh, and its energy is corrected to the usual mesh by the change that r²SCAN shows between the two. In HSE06, where we tested it, that leaves an error of about 2 meV per atom in an insulator, and up to 20 in a metal. Where both functionals give a crystal no moments and a gap of over 0.15 eV, and r²SCAN shows that the coarser mesh displaces its structure, that is corrected in the same way."}, "notes": ["r²SCAN0 began from r²SCAN's result, and ran on a coarser k-mesh. Its energy is corrected to the usual mesh by the change that r²SCAN shows between the two, which in a metal leaves it uncertain by 5 to 20 meV per atom."], "values": {"volume_Å3_per_atom": 20.84, "density_g_per_cm3": 5.99, "formation_energy_eV_per_atom": -0.277, "band_gap_eV": 0.0, "magnetic_order": "none"}, "structure": {"cell": {"a": 4.368}, "sites": [["Zr", "3c", 0, 0.5, 0.5], ["Al", "1a", 0, 0, 0]], "relaxed_in": "r²SCAN0", "starting_structure": "a calculated one from the Materials Project", "before_relaxation": {"space_group": "Pm-3m", "cell": {"a": 4.377}, "sites": [["Zr", "3c", 0, 0.5, 0.5], ["Al", "1a", 0, 0, 0]]}}, "notes_on_the_results": {"notes": ["Relaxed Zr₃Al: space group Pm-3m, 4 atoms in the primitive cell, 20.84 Å³ per atom, 5.99 g/cm³", "Neighbours: Zr has 8 Zr at 3.09 Å and 4 Al at 3.09 Å [cuboctahedron]. Al has 12 Zr at 3.09 Å [cuboctahedron].", "Formation energy: −0.277 eV per atom, from ω-Zr (space group P6/mmm; r²SCAN0 puts this form 18 meV per atom lower than hcp Zr) and fcc Al (space group Fm-3m).", "Magnetism: no moments. No lower state with moments came from a search in r²SCAN.", "r²SCAN had relaxed the crystal to 20.96 Å³ per atom.", "Band gap (r²SCAN0): none, so it is a metal."]}, "run_times": {"this_calculation": ["r²SCAN single point, 12 runs: from 4 s (4 atoms, 500 k-points, light settings) to 20 s (8 atoms, 216 k-points, spin-polarised, light settings) on 4 vCPUs, summing to 96 s.", "r²SCAN relaxation, 2 runs (4 atoms): 5 s (500 k-points, 5 steps) and 8 s (2,916 k-points, 4 steps) on 4 vCPUs (AMD EPYC).", "r²SCAN0 relaxation (4 atoms, 256 k-points, 4 steps): 40 s on 16 vCPUs (AMD EPYC).", "Together these used 18 vCPU-minutes."]}}